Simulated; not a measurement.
{"formula": "BaTeF6", "space_group": "Fdd2", "property": "large polarons", "method": {"name": "r²SCAN, by Fröhlich's model and Feynman's solution of it, from the band masses, the Born charges and the vibrations at Γ", "program": "dft", "known_error": "In our tests on six simple semiconductors and halides, the electrons' coupling lay within 20% of the value that follows from measurements in five (listed by Devreese, arXiv:cond-mat/0004497) and was half of it in CuCl (whose measured phonon we took from memory), and holes, edges of d or f bands and compounds of Pb, Bi or Po weren't tested."}, "notes": ["Spin–orbit coupling is left out. Where an edge is made of the levels of Te, other than s levels, it can change that carrier's mass severalfold, and the other values change with the mass.", "Masses are in electron masses, at the polar phonons' energy from each band edge, and α is the Fröhlich coupling. The model leaves out short-range forces, which can trap a carrier whatever its α.", "Here k is in the reciprocal vectors of the cell that is given.", "The remaining notes are on the crystal's structure and ground state.", "The gap of a halide in r²SCAN is typically 25 to 35% too narrow, by our tests.", "With spin–orbit coupling a gap in r²SCAN is usually too narrow, so it needn't be nearer the real one than the gap without."], "caution": "The crystal's structure or ground state is in some doubt; see the notes after the results.", "structure": {"cell": {"a": 15.105, "b": 15.254, "c": 8.956}, "sites": [["Ba", "16b", 0.0766, 0.116, 0], ["Te", "16b", 0.1061, 0.1433, 0.5613], ["F", "16b", 0.0053, 0.1584, 0.7067], ["F", "16b", 0.0186, 0.3932, 0.7512], ["F", "16b", 0.0848, 0.2657, 0.4949], ["F", "16b", 0.0831, 0.4482, 0.4594], ["F", "16b", 0.0901, 0.4572, 0.9697], ["F", "16b", 0.1096, 0.2992, 0.9553]], "relaxed_in": "r²SCAN", "starting_structure": "a measured one from the Crystallography Open Database"}, "values": {"electron_frohlich_coupling": null, "electron_polaron_binding_meV": null, "electron_polaron_mass_m_e": null, "hole_frohlich_coupling": 14.6, "hole_polaron_binding_meV": null, "hole_polaron_mass_m_e": null, "mean_longitudinal_polar_phonon_meV": 38}, "ground_state": {"method": "r²SCAN", "program": "dft", "energy_above_hull_meV_per_atom": 0, "magnetic_order": "none"}, "notes_on_the_results": {"notes": ["ε∞ is 2.44 and ε₀ is 7.86, and 1/ε∞ − 1/ε₀, as a mean over directions, is 0.282. The longitudinal polar modes that screen most lie between 13 and 74 meV. One mean stands for them only roughly.", "Electrons, at Γ: the conductivity mass is 4.9, and α uses ⟨√m⟩² = 4.3. Summed over the polar modes, α is 11.66, and with a mean phonon of 38 meV the length √(ħ/2mω) is 4.8 Å. The polaron is bound by 661 meV, and its mass is 1300. The polaron's binding and mass are unsure, since so strongly coupled a carrier may well trap itself and hop, which a large polaron's model doesn't describe. None of these numbers for the electrons counts as a value, since in r²SCAN another valley, or a flat stretch of the band, lies within 0.05 eV of their edge, and the model leaves that out.", "Holes, at the zone-boundary point k = (0, 1, 0): the conductivity mass is 9.0, and α uses ⟨√m⟩² = 7.0, over 2 bands. Summed over the polar modes, α is 14.64, and with a mean phonon of 39 meV the length √(ħ/2mω) is 3.8 Å. The polaron is bound by 989 meV, and its mass is 8000. With the band's anisotropy, the coupling adds to the polaron's mass, to first order, as α = 17.36 would in a round band. The bands' mixing, which is left out, would make the polaron heavier. By direction and band, the masses run from about 1.6 to 19 or more, so one mass stands for them only roughly. The polaron's binding and mass count as no value, since so strongly coupled a carrier may well trap itself and hop, which a large polaron's model doesn't describe. Many carriers would lie further from the edge than the band was followed, so the conductivity mass and the polaron's mass are rough.", "Each band within 0.12 eV of an edge is calculated out to 0.4 Å⁻¹ from it, and interpolated smoothly between the calculated directions. The conductivity mass is from the carriers' mean squared speed in those bands, by Boltzmann's weights. Their kT is set to two fifths of the phonons' energy, so that a parabolic band's current would be carried at that energy.", "For the coupling and the range of masses, a band is taken as a parabola in each direction, which understates α and the polaron's mass where it flattens further out. Where it doesn't reach the phonons' energy, the parabola is fitted where it comes nearest to that, and is rough. In the coupling, a split-off band counts by its Boltzmann factor at 300 K, or is left out if it's over 0.04 eV away and flat in some direction. A polaron's mass is the conductivity mass times the factor that Feynman's whole solution gives for the ellipsoid that best fits its band.", "The remaining notes are on the crystal's structure and ground state.", "The ground state's band edges weren't searched for again with spin–orbit coupling, so its gap with that may be too wide."]}, "run_times": {"this_property": ["r²SCAN DFPT Γ-point phonons, permittivity and Born charges with their ground state (32 atoms, 3×3×3 k-mesh, further k-points of its own for the field's response): 2.1 min on 16 vCPUs (AMD EPYC).", "r²SCAN single point with band energies, 3 runs (32 atoms, 3×3×3 k-mesh): from 16 s (bands at 14 k-points) to 38 s (bands at 56 k-points) on 16 vCPUs (AMD EPYC), summing to 90 s.", "r²SCAN single point with band energies (32 atoms, 3×3×3 k-mesh, bands at 1 k-point): 24 s on 4 vCPUs (AMD EPYC).", "Together these used 59 vCPU-minutes."]}}